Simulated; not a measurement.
{"formula": "BaGdCl5", "space_group": "C2/c", "property": "magnetic ground state among collinear orders", "method": {"name": "r²SCAN+rVV10", "program": "dft", "known_error": "On compounds whose moments are Gd's in our tests, it told rightly whether a magnet has a net moment or is an antiferromagnet in 74 of 88, and gave a net moment to 14 of the 68 antiferromagnets. Its competing phases and elements may have used one too. Put on one zero, their energies agreed within 0.13 meV per atom in nine of ten, but about one magnetic run in fifty ended in another state."}, "notes": ["The moments are spins alone, and a site's is that within a sphere whose radius is about 0.4 of its atom's shortest bond.", "The gap of a halide in r²SCAN+rVV10 is typically 25 to 35% too narrow, by our tests."], "caution": "Some of these results are doubtful; see the notes after them.", "values": {"magnetic_order": "ferromagnetic", "kind_of_order_is_decided_in_this_method": false, "net_moment_μB_per_formula_unit": 7.0, "magnetisation_T": 0.46, "site_moments_μB": {"Gd": 6.96}, "list_of_orders": [{"order": "spins opposed in none of the Gd–Gd pairs at 4.52 Å, all at 5.50 Å and half at 7.87 Å", "energy_meV_per_magnetic_atom": -0.1}, {"order": "parallel spins", "energy_meV_per_magnetic_atom": 0}, {"order": "spins opposed in none of the Gd–Gd pairs at 4.52 Å, none at 5.50 Å and all at 7.87 Å", "energy_meV_per_magnetic_atom": 0.0}, {"order": "spins opposed in half of the Gd–Gd pairs at 4.52 Å, all at 5.50 Å and all at 7.87 Å", "energy_meV_per_magnetic_atom": 0.1}]}, "structure": {"cell": {"a": 5.503, "b": 19.169, "c": 6.802, "beta": 92.89}, "sites": [["Ba", "4e", 0, 0.1721, 0.25], ["Gd", "4e", 0, 0.4224, 0.25], ["Cl", "4e", 0, 0.8711, 0.25], ["Cl", "8f", 0.0074, 0.3108, 0.9959], ["Cl", "8f", 0.2453, 0.4678, 0.598]], "relaxed_in": "r²SCAN+rVV10", "starting_structure": "a calculated one from the Materials Project"}, "ground_state": {"method": "r²SCAN+rVV10", "program": "dft", "energy_above_hull_meV_per_atom": 0}, "notes_on_the_results": {"notes": ["By their coarse meshes of k-points, the list's energies can be several meV off.", "The lowest orders that were compared lie within 1 meV per magnetic atom of each other, so in this method the crystal would order only below about 10 K, if at all, unless other pairs of spins couple more strongly.", "The magnetic order is undecided, since the lowest states are too close to rank with confidence. One of them has opposed spins and no net moment, and the values are for another. The pairs that Cl bridges at over 140° are Gd–Cl–Gd at 5.50 Å (141°).", "No state is clearly lower than this one, of those found from nine collinear starts. The list's distances and energies, per Gd, are from rougher runs with fewer k-points, on the structure relaxed from parallel spins. With the full k-points, and relaxed only where that promised a gain, the best other state lies 0.1 meV per Gd lower. That is so slight that parallel spins are shown by convention. In the rougher runs, an opposed order at +0.3 meV per Gd has a gap in r²SCAN+rVV10 that is 0.05 eV wider than parallel spins'. The list leaves out further states, from +0.1 up."]}}